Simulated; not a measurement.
{"formula": "Mg2In3Ga4", "space_group": "C2/c", "property": "Bader charges", "method": {"name": "r²SCAN, with Bader's analysis of the density", "program": "our DFT code", "known_error": "In our tests on over 100 crystals, our DFT code's and VASP's mean charges of an element differed by 0.01 e in the median, and by about 0.3 e at most, in perchlorates, where our DFT code's match a calculation with all the electrons."}, "notes": ["Sites are numbered by element in the order of the structure's list, and are given only where an element's atoms differ by 0.05 e or more.", "A Bader charge is not an oxidation state: in a salt it's usually smaller, and in an alloy it also counts how the atoms share the space.", "Our own script averages the atoms' charges, and gives any maximum of the density on a bond between two like atoms of a non-metal or metalloid to those atoms.", "Electrons between the atoms, as in an electride, count as an atom's unless the density has a maximum there."], "caution": "The crystal's structure or ground state is in some doubt; see the notes after the results.", "values": {"mean_charges_e": {"Mg": 1.49, "In": -0.35, "Ga": -0.48}, "charges_of_unlike_sites_e": {"In1": -0.71, "In2": -0.16, "Ga1": -0.32, "Ga2": -0.65}, "mean_basin_volumes_Å3": {"Mg": 7.8, "In": 27.4, "Ga": 23.7}}, "structure": {"cell": {"a": 15.001, "b": 9.481, "c": 5.505, "beta": 99.94}, "sites": [["Mg", "8f", 0.1259, 0.1253, 0.2883], ["In", "4e", 0, 0.88, 0.25], ["In", "8f", 0.1703, 0.4184, 0.5205], ["Ga", "8f", 0.0319, 0.3683, 0.0363], ["Ga", "8f", 0.2068, 0.1659, 0.8261]], "relaxed_in": "r²SCAN", "starting_structure": "a calculated one from the Alexandria database"}, "ground_state": {"method": "r²SCAN", "program": "our DFT code", "energy_above_hull_meV_per_atom": 115, "magnetic_order": "none"}, "notes_on_the_results": {"notes": ["The remaining notes are on the crystal's structure and ground state.", "The crystal's relaxation moved far from the starting structure."]}, "run_times": {"this_property": ["Our DFT code, r²SCAN single point with Bader charges (18 atoms, 243 k-points): 41 s on 16 vCPUs (Intel Xeon)."]}}